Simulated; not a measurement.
{"formula": "Li2NiZrO4", "space_group": "I-4m2", "property": "effective masses", "method": {"name": "r²SCAN+U without spin–orbit coupling or phonons, as the bare bands' conductivity masses, averaged over each edge's carriers at 300 K", "program": "The DFT code and BoltzTraP2 26.3.1", "known_error": "We have no test on magnets, whose masses depend strongly on the functional and the U."}, "notes": ["A carrier's mass is the harmonic mean over directions.", "The distance to the next band is the least at one k-point, among the states within 0.1 eV of the edge.", "The masses are averaged over magnetic domains.", "The moments are held in their order, which a real crystal may have lost at 300 K. Another order, even of nearly the same energy, can halve or double a heavy mass.", "Values are capped at 50 mₑ. A heavier mass is only rough, and the interpolation's noise can make it far too light.", "These masses can depend strongly on the U, and with the same U two codes differed by a quarter in one of our tests. Real carriers in such a crystal may hop as small polarons, which are left out.", "The remaining notes are on the crystal's structure and ground state.", "In our tests on oxides of divalent Mn or Ni, the gap in r²SCAN with a U was mostly too narrow, by up to 1.8 eV.", "r²SCAN+U can choose the wrong magnetic order, or give one to a crystal that really has none."], "values": {"electron_mass_mₑ": 0.69, "electron_masses_by_direction_mₑ": {"in the ab plane": 0.46, "along c": "over 50"}, "electron_density_of_states_mass_mₑ": 2.7, "effective_density_of_conduction_states_at_300_K_per_cm3": 1.1e+20, "distance_to_the_next_conduction_band_of_its_spin_eV": 0.53, "hole_mass_mₑ": 1.4, "hole_masses_by_direction_mₑ": {"in the ab plane": 1.1, "along c": 4.5}, "hole_density_of_states_mass_mₑ": 1.9, "effective_density_of_valence_states_at_300_K_per_cm3": 6.8e+19, "distance_to_the_next_valence_band_of_its_spin_eV": 0.09}, "structure": {"cell": {"a": 4.221, "c": 8.638}, "sites": [["Li", "2a", 0, 0, 0], ["Li", "2c", 0, 0.5, 0.25], ["Ni", "2b", 0, 0, 0.5], ["Zr", "2d", 0, 0.5, 0.75], ["O", "4e", 0, 0, 0.2567], ["O", "4f", 0, 0.5, 0.5098]], "relaxed_in": "r²SCAN+U (U = 2.4 eV on Ni)", "starting_structure": "a calculated one from the Alexandria database"}, "ground_state": {"method": "r²SCAN+U", "program": "dft", "energy_above_hull_meV_per_atom": 16, "magnetic_order": "antiferromagnetic"}, "notes_on_the_results": {"notes": ["Electrons: 0.46 mₑ in the ab plane and over 42000 along c, with a harmonic mean of 0.69. Their density-of-states mass, with all bands and valleys, is 2.69 mₑ. At the edge's own wavevector, the next band of its spin lies 0.69 eV higher. Among the states within 0.1 eV of the edge, that vertical distance falls to about 0.53 eV.", "The magnetic cell is twice as large as the crystal's primitive cell. That folds the bands, so the next band can be the same one, brought from another wavevector."]}, "run_times": {"this_property": ["r²SCAN+U single point with band energies, 5 runs (16 atoms, 7×7×7 k-mesh, spin-polarised): from 26 s (bands at 76 k-points) to 60 s (bands at 285 k-points) on 16 vCPUs, summing to 3.4 min.", "BoltzTraP2, band interpolation and Boltzmann transport (16 atoms, 8 bands, 570 irreducible k-points): 7 s on 4 vCPUs (Intel Xeon).", "Together these used 55 vCPU-minutes."]}}